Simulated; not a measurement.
{"material": "amorphous Hf₆₇Si₂₇Al₆ oxide", "nominal_atomic_percent": {"Al": 2.02, "Hf": 22.56, "O": 66.33, "Si": 9.09}, "how_its_cells_were_made": "The learned potential PET-MAD-S 1.6 cooled 6 melts of about 99 atoms (starting temperature 4100 to 4400 K) at 91 to 98 K/ps, with its pressure corrected to DFT's, to 45% of their starting temperature, and then to 300 K in a few ps. VASP, in r²SCAN+rVV10 without spin, then relaxed each glass's atoms and volume at 0 K. Springs kept the hot anions from pairing. So fast a quench leaves more disorder than a real glass has, and the composition may really crystallise or unmix.", "cell": "Number 5 of 6. One cell's values scatter about the glass's.", "atoms_in_the_cell": {"Al": 2, "Hf": 22, "O": 65, "Si": 9}, "structure": {"method": "A learned potential's quench, last relaxed in r²SCAN+rVV10 by our DFT code.", "cubic_cell_side_angstrom": 10.9, "positions_angstrom": {"Al": [[4.57, 10.41, 2.76], [3.11, 8.68, 8.9]], "Hf": [[0.9, 7.98, 0.56], [8.79, 10.13, 0.35], [8.24, 10.42, 3.69], [3.63, 6.09, 0.36], [2.6, 5.22, 7.98], [7.78, 5.28, 4.27], [5.24, 4.21, 2.56], [8.81, 5.08, 1.19], [5.31, 6.79, 7.64], [1.15, 7.87, 6.77], [5.6, 0.37, 10.19], [2.02, 3.33, 2.84], [0.61, 4.8, 5.45], [6.69, 7.92, 1.2], [8.82, 8.97, 6.52], [9.97, 2.37, 3.57], [8.56, 6.31, 7.78], [3.86, 4.8, 5.23], [5.79, 9.8, 6.97], [0.07, 1.66, 0.71], [5.95, 4.24, 9.84], [2.02, 7.11, 3.63]], "O": [[9.69, 3.22, 1.72], [7.23, 0.97, 0.63], [9.38, 4.07, 4.65], [2.23, 6.82, 1.67], [1.68, 9.19, 8.04], [3.26, 0.08, 3.68], [2.22, 8.79, 4.97], [3.6, 10.27, 9.81], [4.56, 4.97, 7.03], [9.13, 8.65, 4.38], [7.98, 1.63, 3.27], [0.8, 1.68, 2.59], [8.09, 9.21, 2.1], [6.03, 0.23, 8.31], [5.31, 7.48, 5.66], [6.26, 0.01, 2.92], [7.18, 8.07, 7.48], [1.19, 3.49, 0.96], [10.05, 8.69, 10.87], [0.77, 5.83, 7.34], [9.95, 7.72, 7.65], [5.9, 4.62, 4.58], [9.2, 6.3, 2.95], [2.29, 3.95, 6.4], [4.36, 5.56, 9.36], [1.88, 9.62, 0.98], [7.84, 6.62, 0.39], [6.84, 9.5, 10.73], [1.36, 5.12, 3.51], [8.71, 10.38, 7.92], [1.68, 0.44, 5.64], [7.38, 4.45, 2.43], [10.77, 9.56, 6.16], [5.4, 2.37, 9.92], [10.68, 5.7, 0.28], [7.3, 10.06, 5.48], [10.58, 3.29, 9.95], [4.14, 10.3, 6.06], [9.9, 0.61, 4.79], [6.78, 5.61, 8.47], [5.57, 4.99, 0.67], [0.06, 6.9, 4.87], [9.71, 0.33, 1.76], [2.42, 7.56, 10.16], [3.42, 4.45, 1.66], [8.61, 2.1, 8.54], [4.84, 7.56, 0.74], [9.96, 0.54, 10.0], [8.31, 6.34, 5.88], [4.85, 8.61, 8.37], [4.1, 6.28, 3.64], [2.36, 6.22, 5.45], [4.23, 0.08, 1.11], [0.28, 8.03, 2.66], [3.09, 7.13, 7.67], [0.75, 2.99, 4.58], [9.38, 4.54, 8.02], [3.74, 3.32, 3.9], [1.87, 1.11, 0.03], [10.7, 1.07, 7.33], [1.95, 4.85, 9.86], [5.57, 2.37, 2.1], [4.75, 8.75, 3.27], [8.07, 4.02, 10.31], [6.62, 7.0, 3.28]], "Si": [[6.8, 1.39, 2.14], [2.84, 10.34, 5.09], [9.53, 0.75, 8.43], [2.8, 10.73, 0.27], [0.13, 0.24, 5.97], [5.24, 7.43, 4.03], [0.67, 4.44, 10.7], [10.02, 7.51, 3.66], [9.13, 3.48, 9.17]]}}, "density": {"method": "The volume that VASP's r²SCAN+rVV10 gave after the learned potential's quench.", "known_error": "It was 4% from the measured density (root mean square) in 45 oxide glasses and dense films.", "g_per_cm3": 6.76}, "thermal_conductivity": {"method": "Calculated by the harmonic theory of Allen and Feldman, in r²SCAN+rVV10 without spin, by our plane-wave PAW DFT code. That relaxed the cell's atoms again at its volume, to 0.003 eV/Å, and found its force constants by perturbation theory, at 500 eV and Γ. They were interpolated to 4×4×4 wavevectors, with the long-ranged forces of the Born charges. A mode's diffusivity sums its couplings to the others by the heat flux, and we gave that sum's delta function a Gaussian's standard deviation of 1.3 meV, which is four spacings of the lower half of the modes. The modes have Bose–Einstein statistics, and the structure is frozen at every temperature. Anharmonicity, the long free paths of sound waves, any electrons' heat and a film's interfaces are left out.", "known_error": "It usually reads low, and it failed its check on films. For about 55 bulk oxide glasses at room temperature, it gave a median 0.8 of the measured value, and 0.65 to 1.1 for eight in ten. About a quarter of those were measured as diffusivities, which we multiplied by our own heat capacities. For 19 oxide and nitride films the median was 0.8 too, but that range was 0.5 to 1.6, and it predicted the changes between one laboratory's films no better than assuming none. In–Zn and In–Ga–Zn oxides read 0.45 to 0.75, and no oxide of Hf or Zr could be checked. Other temperatures are nearly unchecked, and the cold values can be much lower still, as Si₃N₄'s was at 100 K.", "cautions": ["Some of these results are doubtful; see the notes after them."], "at_300_k_w_per_m_k": 0.662, "along_x_y_and_z_at_300_k_w_per_m_k": [0.765, 0.585, 0.637], "by_temperature_w_per_m_k": {"100 K": 0.334, "150 K": 0.453, "200 K": 0.544, "250 K": 0.612, "300 K": 0.662, "400 K": 0.728, "500 K": 0.767, "600 K": 0.791}, "notes_on_the_results": {"cautions": ["In this cell, some interpolated modes away from Γ are imaginary, and are left out."]}}, "dielectric_response": {"method": "Perturbation theory in r²SCAN+rVV10 by our DFT code, on a shifted 2×2×2 mesh, with the ions' part from the harmonic modes at Γ. One soft mode can dominate that part in a cell.", "known_error": "These weren't themselves checked against measurements. In 356 oxide cells both constants were a median 2% above those of a method in VASP, whose static constant erred by about 25% against measured oxides. That one was 1.6 to 1.8 times too high for five of nine films with much La or Zr, and only 0.4 to 0.6 of the four highest measured constants, those of Nb₂O₅, SrTa₂O₆, LaLuO₃ and a bismuth borate.", "electronic_dielectric_constant": 3.47, "static_dielectric_constant": 12.4, "mean_born_charges_e": {"Al": 2.98, "Hf": 4.65, "O": -2.15, "Si": 3.48}}, "run_times": ["r²SCAN+rVV10 relaxation, perturbation theory with a field and Allen–Feldman sums in our DFT code (98 atoms): 727 s on 16 vCPUs (AMD EPYC)."]}